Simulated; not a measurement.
{"formula": "LaRhBN", "space_group": "P4/nmm", "property": "phonon-limited electrical resistivity", "method": {"name": "Harmonic phonons and their coupling to the electrons by linear response in r²SCAN, without spin–orbit coupling, and then the Boltzmann equation, whose result our own script scales to the converged plasma energy", "program": "dft", "known_error": "In our tests it gave 0.35 to 1.6 times the measured resistivities of 37 compounds, and typically 0.85 times."}, "notes": ["The mesh of phonons stands for a supercell 12 Å wide. The electrons' smearing of 0.4 eV, with which the phonons were calculated, can hide a weak charge-density wave. For the sums over the Fermi surface, the phonons and their coupling were interpolated onto a much denser mesh.", "The resistivity that is given without an axis is the inverse of the conductivity's mean over directions, the mean free path is a mean too, and the plasma energy a root mean square.", "The mean free path isn't scaled to the converged plasma energy, and its convergence with the mesh for the Fermi surface wasn't checked. With an eighth of the points on the mesh for the Fermi surface, the resistivity comes out within 1%, and the wire's differs by under 1%. The full mesh's density of states is within 3% of the converged one. The phonons' own mesh wasn't refined. At q = (0.5, 0, 0), q = (0.5, 0, 0.5), q = (0.5, 0.5, 0) and q = (0.5, 0.5, 0.5) in the reciprocal axes of the cell that is given, where a distortion would double the primitive cell, the phonons are merely interpolated, so an instability there could be missed.", "In our tests on 20 superconductors, λ in r²SCAN was typically 1.5 times the value inferred from experiment."], "values": {"resistivity_300K_microohm_cm": 18, "resistivity_by_axis_300K_microohm_cm": {"a": 17, "c": 19}, "resistivity_rise_300K_percent_per_K": 0.43, "resistivity_77K_microohm_cm": 2.0, "resistivity_of_8nm_wire_along_best_of_three_axes_300K_microohm_cm": 45, "current_weighted_mean_free_path_300K_nm": 13, "drude_lifetime_300K_fs": 18, "electronic_thermal_conductivity_by_wiedemann_franz_300K_W_per_m_K": 41, "plasma_energy_eV": 3.9, "plasma_energy_by_axis_eV": {"a": 4.0, "c": 3.7}, "root_mean_square_fermi_speed_1e6_m_per_s": 0.64, "states_of_both_spins_at_fermi_level_per_eV_per_atom": 0.2, "electron_phonon_coupling_lambda": 0.29, "transport_electron_phonon_coupling": 0.28, "phonon_energy_below_which_half_of_the_transport_coupling_lies_meV": 27, "phonon_energy_below_which_half_of_the_resistivity_at_77K_lies_meV": 14}, "structure": {"origin_choice": 2, "cell": {"a": 3.878, "c": 7.48}, "sites": [["La", "2c", 0.25, 0.25, 0.3257], ["Rh", "2a", 0.75, 0.25, 0], ["B", "2c", 0.25, 0.25, 0.8557], ["N", "2c", 0.25, 0.25, 0.66]], "relaxed_in": "r²SCAN", "starting_structure": "a calculated one from the Open Quantum Materials Database"}, "ground_state": {"method": "r²SCAN", "program": "dft", "energy_above_hull_meV_per_atom": 0, "magnetic_order": "none"}, "notes_on_the_results": {"notes": ["In μΩ cm, the resistivity is 1207 times the transport coupling, λ_tr, over the square of the plasma energy in eV, times 0.83 for how fully 300 K excites the phonons, and times 0.95 for the rest: the current favours the states that scatter least, and the bands change within kT of the Fermi level. The rise with temperature and the value at 77 K are by Ziman's formula, which at 77 K lay 10 to 80% above the full Boltzmann equation in our tests.", "The wire is a square one along a, the best of three directions at right angles, whose walls scatter every electron diffusely. Wires in other directions may differ: in our two tests on cubic metals, they gave up to 7% more in NiAl, and about twice as much in ReO₃."]}, "run_times": {"this_property": ["r²SCAN single point, 2 runs (8 atoms): 7 s (72 k-points) and 14 s (810 k-points) on 4 vCPUs (Intel Xeon).", "r²SCAN relaxation (8 atoms, 384 k-points, 2 steps): 13 s on 4 vCPUs (Intel Xeon).", "r²SCAN DFPT electron–phonon coupling with its ground state, Boltzmann resistivity and Eliashberg equations (8 atoms, 486 k-points, 18-point q-mesh, 9,216-point fine k- and q-mesh): 22 min on 60 vCPUs (Intel Xeon).", "Together these used 22 vCPU-hours."]}}